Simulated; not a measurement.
{"formula": "CuAsP", "space_group": "P2_1/c", "property": "band gap", "method": {"name": "HSE06, without phonons or spin–orbit coupling, but for the values that name the coupling", "program": "dft", "known_error": "In our tests on 80 compounds of Cu or Ag, HSE06 missed the measured gap by 0.35 eV on average, and was usually too narrow."}, "notes": ["HSE06's band edges were sought on its k-mesh, at points where the ground state's bands lie at or near their edges, and where its own levels pointed to a narrower gap. So a place that symmetry doesn't fix is usually taken from those bands, and is only rough.", "Coordinates of k are in the reciprocal axes of the conventional cell."], "structure": {"cell": {"a": 5.929, "b": 4.973, "c": 7.771, "beta": 111.3}, "sites": [["Cu", "4e", 0.1603, 0.0477, 0.4378], ["As", "4e", 0.2349, 0.7148, 0.7024], ["P", "4e", 0.4106, 0.1173, 0.0777]], "relaxed_in": "r²SCAN", "starting_structure": "a calculated one, made by putting other elements into a structure from the Materials Project or the Crystallography Open Database and relaxing it with the learned potential PET-OMat"}, "values": {"band_gap_eV": 1.28, "gap_type": "indirect", "valence_top_at": "near k = (0.03, 0.31, −0.03)", "conduction_bottom_at": "near k = (0.05, 0, 0.2)", "least_direct_gap_eV": 1.42, "least_direct_gap_at": "near k = (0, 0, 0.22)", "band_gap_with_spin_orbit_eV": 1.27}, "ground_state": {"method": "r²SCAN", "program": "dft", "energy_above_hull_meV_per_atom": 23, "band_gap_eV": 0.79, "magnetic_order": "none"}, "notes_on_the_results": {"notes": ["The gap with spin–orbit coupling is HSE06's, less the 0.01 eV that the coupling takes from the gap in r²SCAN on this structure."]}, "run_times": {"this_property": ["HSE06 single point with band energies (12 atoms, 72 k-points, bands at 11 k-points): 42 s on 16 vCPUs (AMD EPYC).", "r²SCAN+SOC single point with band energies (12 atoms, 72 k-points, with a search for the band edges over many further k-points): 20 s on 16 vCPUs (AMD EPYC).", "Together these used 17 vCPU-minutes.", "Of these, the runs added for a study of the band edges with spin–orbit coupling (methods run: r²SCAN+SOC) used 5.3 vCPU-minutes.", "A calculation may also rest on runs that weren't added for it."]}}